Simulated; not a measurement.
{"formula": "Sr3In2GeSi", "space_group": "Imm2", "property": "band gap", "method": {"name": "HSE06, without phonons or spin–orbit coupling", "program": "dft", "known_error": "In our tests HSE06 closed several narrow gaps, of up to 0.3 eV, and an optical one of 0.75 eV. A zero can also be false where the real crystal has a lower symmetry."}, "values": {"band_gap_eV": 0.0, "band_gap_with_spin_orbit_eV": null}, "structure": {"cell": {"a": 4.36, "b": 4.882, "c": 19.999}, "sites": [["Sr", "2a", 0, 0, 0], ["Sr", "2a", 0, 0, 0.3731], ["Sr", "2b", 0, 0.5, 0.6856], ["In", "2b", 0, 0.5, 0.1162], ["In", "2b", 0, 0.5, 0.2556], ["Ge", "2a", 0, 0, 0.835], ["Si", "2a", 0, 0, 0.5399]], "relaxed_in": "r²SCAN", "starting_structure": "a calculated one from the Open Quantum Materials Database"}, "ground_state": {"method": "r²SCAN", "program": "dft", "energy_above_hull_meV_per_atom": 53, "band_gap_eV": 0.0, "magnetic_order": "none"}, "notes_on_the_results": {"notes": ["HSE06 with spin–orbit coupling wasn't run, since so plain a metal would have no gap with it either."]}, "run_times": {"this_property": ["HSE06 single point with band energies (7 atoms, 64 k-points, bands at 7 k-points): 19 s on 16 vCPUs (AMD EPYC)."]}}